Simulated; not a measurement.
{"formula": "Ce3Al", "space_group": "P2_1/m", "property": "magnetic ground state among collinear orders", "method": {"name": "r²SCAN", "program": "dft", "known_error": "On compounds of Ce, Yb and the actinides in our tests, it told rightly whether a magnet has a net moment or is an antiferromagnet in 29 of 41, and gave moments to 30 of 43 that have no magnetic order. Its competing phases and elements may have used any of our builds. Put on one zero, their energies agreed within 0.13 meV per atom in nine of ten, but about one magnetic run in fifty ended in another state."}, "notes": ["The moments are spins alone, and a site's is that within a sphere whose radius is about 0.4 of its atom's shortest bond.", "A label such as Ce1 counts that element's sites, in the structure's order.", "The polarisation is averaged over about 0.1 eV.", "A real form can lie above another if it is made at high pressure or temperature. DFT can also misrank two forms, as r²SCAN puts rutile above anatase, and hcp Co above bcc.", "r²SCAN leaves the 4f electron of trivalent Ce at the Fermi level, which can make an insulator a metal. A partly filled 4f shell has several states in r²SCAN, and a calculation can end in one that is up to 0.1 eV per atom above the lowest.", "r²SCAN can give a metal moments that are too large, or that the real one lacks, and can choose the wrong order.", "The moment on Ce is the spin alone, without the orbital moment, which opposes the spin and is usually larger."], "caution": "Some of these results are doubtful; see the notes after them.", "values": {"magnetic_order": "ferromagnetic", "kind_of_order_is_decided_in_this_method": false, "net_moment_μB_per_formula_unit": 2.87, "magnetisation_T": 0.32, "site_moments_μB": {"Ce1": 0.94, "Ce2": 0.93, "Ce3": 0.69, "Ce4": 0.54, "Ce5": 0.71, "Ce6": 0.93, "Al1": -0.05, "Al2": -0.05}, "spin_polarisation_at_fermi_level_percent": 38, "list_of_orders": [{"order": "parallel spins", "energy_meV_per_magnetic_atom": 0}, {"order": "spins opposed in none of the Ce3–Ce4 pairs at 2.77 Å, none of the Ce4–Ce5 pairs at 2.82 Å, none of the Ce2–Ce6 pairs at 3.06 Å and all of the Ce3–Ce5 pairs at 3.62 Å", "energy_meV_per_magnetic_atom": 3.3}, {"order": "spins opposed in none of the Ce3–Ce4 pairs at 2.77 Å, all of the Ce4–Ce5 pairs at 2.82 Å, none of the Ce2–Ce6 pairs at 3.06 Å and all of the Ce3–Ce5 pairs at 3.62 Å", "energy_meV_per_magnetic_atom": 4.6}, {"order": "spins opposed in all of the Ce3–Ce4 pairs at 2.77 Å, none of the Ce4–Ce5 pairs at 2.82 Å, all of the Ce2–Ce6 pairs at 3.06 Å and none of the Ce3–Ce5 pairs at 3.62 Å", "energy_meV_per_magnetic_atom": 12.6}]}, "structure": {"cell": {"a": 6.755, "b": 5.264, "c": 11.866, "beta": 91.08}, "sites": [["Ce", "2e", 0.0129, 0.25, 0.1747], ["Ce", "2e", 0.2252, 0.25, 0.4275], ["Ce", "2e", 0.2755, 0.25, 0.8962], ["Ce", "2e", 0.5023, 0.25, 0.7044], ["Ce", "2e", 0.7571, 0.25, 0.8952], ["Ce", "2e", 0.7726, 0.25, 0.4236], ["Al", "2e", 0.0047, 0.25, 0.6673], ["Al", "2e", 0.499, 0.25, 0.1561]], "relaxed_in": "r²SCAN", "starting_structure": "a calculated one from the Materials Project"}, "ground_state": {"method": "r²SCAN", "program": "dft", "energy_above_hull_meV_per_atom": 10}, "notes_on_the_results": {"notes": ["By their coarse meshes of k-points, the list's energies can be several meV off.", "The crystal lies 10 meV per atom above another structure of this formula, one from the Materials Project in space group Pm-3m.", "The magnetic order is undecided, since the lowest states are too close to rank with confidence. One of them has opposed spins and no net moment, and the values are for another.", "This is the lowest state found from 48 collinear starts. The list's distances and energies, per Ce, are from rougher runs with fewer k-points, on the structure relaxed from parallel spins. With the two compared states relaxed and with the full k-points, the best other state lies 1.1 meV per Ce higher. The list leaves out further states, from +5.8 up."]}}